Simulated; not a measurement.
{"material": "amorphous SiO₂/largely crystalline HfO₂ with an oxide layer of 75% V and 25% Sn", "family": "dipole layers between amorphous silica and largely crystalline hafnia", "design": {"dopant": "Sn", "codopant": "V", "share": 75}, "added_cations_1e14_per_cm2": {"Sn": 1.81, "V": 5.44}, "method": "Learned potentials made this structure. NEP89 quenched the two films, and PET-MAD relaxed them, and then, with every mass set to 25 u, melted the middle of the stack at 5000 K, held it at 3200 K for 4.5 ps, cooled it to 1400 K in 9 ps and then to 100 K, and relaxed it. r²SCAN at 500 eV (PAW, Γ point, dipole correction) then relaxed it for up to 12 steps, towards 0.12 eV/Å. Atoms tagged 0 stayed where the potentials put them, and those tagged 2 moved as one body. The undoped stacks' and crystalline oxides' values were calculated beforehand in the DFT code, with the same PAW files. A threshold shift is the vacuum step of a blank, which is the same stack with a layer of HfO₂, less this stack's.", "check_against_measurements": "This method missed its check: for six elements, differences between mean shifts were 0.32 V off, where 0.25 was allowed and predicting no change gives 0.44. That supports a large change's direction, and not its size. The other quantities are unchecked. No measured shift was compared for Sn. No measured shift was compared for V.", "limits": "There is no silicon channel, gate metal or fixed charge, and the layer was put at the interface by hand. The potentials have no explicit long-range electrostatics. PET-MAD's energies favour large dipoles more than r²SCAN's do, so it probably exaggerates differences between layers. The slab's free faces can set its gap. The melt's height is fixed by an assumed volume for each oxide, which the added thickness mostly repeats.", "note": "This is one small glass. Its step scatters from glass to glass by 0.6 to 1.2 V, depending on the layer, so only the mean of many is a prediction. A state's shares are as the DFT code divides it among the atoms, and another division would give other shares.", "zero_of_the_shifts": "The blank only adds HfO₂ to HfO₂, which should shift nothing, yet its vacuum step lies 0.26 ± 0.05 V from that of the stack with no layer, for an unknown cause. So the zero of these shifts is unsure by about that much, and those from the blank were mostly more negative than the measured ones. This layer's mean shift is negative from the blank and positive from the stack with no layer, so the calculation doesn't show which way it moves a threshold.", "threshold_shift_of_all_cells_V": {"mean": -0.144, "standard_error": 0.078, "cells": 119, "mean_from_the_stack_with_no_layer": 0.134}, "r2SCAN": {"vacuum_step_hafnia_less_silica_eV": -1.562, "slab_gap_eV": 2.192, "highest_filled_state_shares": {"O": 0.95, "Si": 0.0, "Hf": 0.04, "V": 0.0, "Sn": 0.0}, "lowest_empty_state_shares": {"O": 0.26, "Si": 0.0, "Hf": 0.03, "V": 0.71, "Sn": 0.0}, "threshold_shift_V": -0.098, "largest_force_left_eV_per_angstrom": 0.057, "dopants": {"Sn": {"effective_coordination_number": 4.42, "oxygen_bond_angstrom": 2.002, "share_of_its_oxygens_on_Si": 0.33, "share_of_its_oxygens_on_Hf": 0.44}, "V": {"effective_coordination_number": 4.09, "oxygen_bond_angstrom": 1.746, "share_of_its_oxygens_on_Si": 0.04, "share_of_its_oxygens_on_Hf": 0.75}}, "Si_O_Si_bridges": 45, "oxygens_on_one_Si": 6, "O_O_bonds": 0}, "structure_from_the_learned_potentials": {"cell_angstrom": [10.5, 10.5, 30.0], "elements": "O O O O O O Si O O O O Si O Si O O O O O O Si Si O O O Si O O Si Si O O Si O O O Si Si O O O Si O Si O Si O O O O O Si Si Si O O Si Si O Si O Si O Si O O O Si O O O Si O Hf Hf O O Hf O Hf Hf O O Hf O O Hf O O O O O Hf Hf Hf O O O O O O Hf O Hf O O O Hf O Hf O Hf Hf Hf O O Hf O O O O O O Hf O O O O O O O O Hf O O O Hf Hf O O Hf Hf O O O O O V V Sn O V O O O V O V O O O O O O Sn V O O O O O", "tags": "011100101001001010101011100101000010110010110100011001110010010011011101122211221122222221111111222122221222111221111121211112221121122121222111111111111111111111111111111", "positions_angstrom": [[5.513, 0.102, 5.691], [10.002, 0.648, 10.138], [8.889, 4.299, 11.64], [6.276, 7.201, 10.43], [1.048, 9.253, 6.454], [4.401, 6.578, 8.579], [4.295, 3.729, 9.824], [0.268, 1.223, 5.65], [5.258, 0.642, 12.493], [9.171, 1.807, 7.636], [7.974, 6.078, 5.522], [4.555, 2.071, 12.388], [6.774, 4.021, 6.5], [9.333, 6.546, 8.263], [7.773, 1.343, 12.203], [2.059, 8.61, 8.768], [9.567, 9.162, 11.866], [5.366, 3.629, 8.582], [9.297, 6.418, 9.881], [2.837, 3.448, 9.141], [5.096, 7.738, 9.478], [8.251, 4.642, 6.3], [2.562, 7.064, 11.236], [7.761, 7.036, 12.593], [4.228, 5.04, 10.818], [6.03, 10.327, 8.705], [4.247, 4.987, 6.537], [6.523, 0.259, 10.159], [10.263, 1.562, 8.788], [2.492, 8.457, 10.357], [8.074, 7.434, 7.709], [4.642, 2.486, 6.283], [9.298, 1.867, 6.016], [9.106, 3.44, 5.578], [0.532, 0.834, 12.643], [2.879, 0.58, 6.19], [6.624, 0.231, 11.771], [9.893, 5.529, 11.131], [4.71, 0.629, 8.164], [7.489, 8.835, 5.595], [1.618, 2.732, 11.344], [4.408, 0.924, 6.574], [9.438, 8.938, 17.08], [1.551, 2.111, 12.825], [7.22, 0.104, 7.651], [3.677, 6.087, 11.988], [5.75, 8.758, 8.468], [9.016, 5.047, 7.69], [2.831, 7.26, 6.634], [3.044, 5.295, 13.235], [1.546, 9.544, 11.076], [1.318, 0.357, 6.57], [1.547, 7.996, 7.361], [1.43, 3.603, 10.025], [10.194, 6.594, 12.332], [0.842, 5.019, 10.572], [7.268, 7.373, 6.275], [4.265, 6.544, 6.957], [6.703, 9.187, 12.231], [5.257, 3.793, 6.969], [1.049, 0.831, 8.107], [6.366, 7.609, 12.003], [5.643, 7.14, 6.315], [7.098, 10.354, 6.04], [4.592, 2.492, 10.826], [4.099, 8.735, 10.316], [0.276, 7.023, 7.643], [0.143, 10.315, 11.413], [4.973, 6.97, 12.567], [0.198, 3.053, 9.171], [8.124, 0.929, 5.378], [9.208, 7.82, 12.758], [3.953, 9.662, 19.352], [0.451, 1.898, 24.192], [0.452, 7.152, 24.19], [5.704, 3.051, 24.613], [0.515, 10.048, 18.991], [2.432, 4.469, 14.968], [9.205, 8.302, 24.614], [9.202, 9.737, 23.086], [0.585, 0.921, 20.558], [7.291, 7.661, 19.215], [2.196, 8.3, 24.616], [7.451, 7.154, 24.195], [7.451, 0.648, 22.605], [3.951, 0.648, 22.603], [2.202, 4.486, 23.093], [5.702, 8.302, 24.622], [9.202, 5.86, 24.563], [5.72, 2.006, 20.539], [2.134, 3.47, 16.947], [6.459, 1.657, 15.533], [10.207, 0.796, 17.455], [2.129, 8.662, 19.203], [9.188, 8.688, 19.292], [9.198, 4.796, 21.009], [7.455, 3.374, 22.798], [3.952, 5.899, 22.608], [0.455, 5.891, 22.61], [1.206, 3.118, 14.03], [0.453, 3.365, 22.801], [3.951, 7.15, 24.194], [5.699, 0.61, 24.56], [2.2, 9.735, 23.085], [4.373, 7.289, 18.896], [0.451, 8.615, 22.792], [2.204, 5.858, 24.564], [5.703, 4.491, 23.089], [2.272, 7.314, 20.697], [3.933, 0.864, 20.438], [1.18, 5.843, 15.843], [5.701, 9.739, 23.09], [9.205, 4.489, 23.092], [7.528, 6.014, 20.566], [5.766, 4.797, 20.869], [6.378, 1.443, 18.201], [2.122, 3.586, 19.031], [5.912, 9.915, 20.819], [2.2, 3.047, 24.621], [5.603, 7.337, 20.972], [3.952, 3.373, 22.804], [9.191, 7.249, 20.791], [2.137, 4.742, 20.925], [3.869, 5.958, 20.464], [5.574, 3.171, 13.107], [9.2, 0.608, 24.558], [3.952, 8.622, 22.805], [0.451, 0.641, 22.606], [0.576, 2.09, 18.868], [7.613, 4.367, 19.11], [7.45, 5.9, 22.61], [9.173, 10.008, 20.97], [7.456, 0.749, 20.35], [9.202, 3.05, 24.618], [5.7, 5.86, 24.563], [4.5, 0.256, 16.476], [7.452, 1.904, 24.188], [0.448, 6.094, 20.451], [7.451, 8.622, 22.804], [2.2, 0.605, 24.557], [3.95, 1.9, 24.189], [5.73, 3.384, 19.015], [2.109, 10.063, 20.947], [1.465, 0.708, 16.583], [9.301, 8.324, 14.297], [3.648, 5.801, 16.192], [4.071, 3.009, 15.285], [5.973, 3.198, 15.365], [9.204, 3.447, 19.161], [3.123, 1.731, 16.648], [3.129, 1.756, 13.055], [8.799, 9.43, 15.597], [7.12, 9.672, 15.761], [3.712, 1.991, 18.601], [2.278, 2.086, 20.679], [5.522, 8.367, 19.563], [4.061, 4.394, 19.14], [6.104, 0.185, 17.009], [8.999, 2.624, 17.714], [2.145, 5.753, 18.577], [5.976, 3.795, 16.94], [9.385, 0.504, 15.542], [8.455, 0.079, 18.7], [0.094, 4.524, 19.024], [7.623, 3.247, 12.751], [2.323, 6.464, 16.974], [0.323, 7.552, 19.01], [7.454, 3.949, 14.566], [9.015, 2.18, 20.422], [2.362, 8.166, 17.237], [6.053, 9.375, 18.038]]}, "structure_after_r2SCAN": {"cell_angstrom": [10.5, 10.5, 30.0], "elements": "O O O O O O Si O O O O Si O Si O O O O O O Si Si O O O Si O O Si Si O O Si O O O Si Si O O O Si O Si O Si O O O O O Si Si Si O O Si Si O Si O Si O Si O O O Si O O O Si O Hf Hf O O Hf O Hf Hf O O Hf O O Hf O O O O O Hf Hf Hf O O O O O O Hf O Hf O O O Hf O Hf O Hf Hf Hf O O Hf O O O O O O Hf O O O O O O O O Hf O O O Hf Hf O O Hf Hf O O O O O V V Sn O V O O O V O V O O O O O O Sn V O O O O O", "tags": "011100101001001010101011100101000010110010110100011001110010010011011101122211221122222221111111222122221222111221111121211112221121122121222111111111111111111111111111111", "positions_angstrom": [[5.513, 0.102, 5.691], [10.007, 0.635, 10.123], [8.953, 4.256, 11.511], [6.293, 7.184, 10.406], [1.048, 9.253, 6.454], [4.401, 6.578, 8.579], [4.3, 3.699, 9.813], [0.268, 1.223, 5.65], [5.301, 0.632, 12.504], [9.171, 1.807, 7.636], [7.974, 6.078, 5.522], [4.594, 2.054, 12.355], [6.774, 4.021, 6.5], [9.333, 6.546, 8.263], [7.831, 1.277, 12.176], [2.059, 8.61, 8.768], [9.582, 9.113, 11.764], [5.366, 3.629, 8.582], [9.314, 6.436, 9.872], [2.837, 3.448, 9.141], [5.107, 7.734, 9.471], [8.251, 4.642, 6.3], [2.611, 7.038, 11.192], [7.81, 7.007, 12.535], [4.294, 5.017, 10.782], [6.03, 10.327, 8.705], [4.247, 4.987, 6.537], [6.522, 0.249, 10.158], [10.263, 1.562, 8.788], [2.52, 8.445, 10.342], [8.074, 7.434, 7.709], [4.642, 2.486, 6.283], [9.298, 1.867, 6.016], [9.106, 3.44, 5.578], [0.556, 0.789, 12.609], [2.879, 0.58, 6.19], [6.65, 0.195, 11.764], [9.946, 5.506, 11.062], [4.71, 0.629, 8.164], [7.489, 8.835, 5.595], [1.602, 2.715, 11.316], [4.408, 0.924, 6.574], [9.653, 8.972, 16.875], [1.569, 2.066, 12.782], [7.22, 0.104, 7.651], [3.725, 6.059, 11.933], [5.75, 8.758, 8.468], [9.016, 5.047, 7.69], [2.831, 7.26, 6.634], [3.077, 5.229, 13.136], [1.573, 9.521, 11.071], [1.318, 0.357, 6.57], [1.547, 7.996, 7.361], [1.438, 3.59, 10.0], [10.255, 6.542, 12.281], [0.898, 5.03, 10.502], [7.268, 7.373, 6.275], [4.265, 6.544, 6.957], [6.717, 9.152, 12.218], [5.257, 3.793, 6.969], [1.049, 0.831, 8.107], [6.4, 7.576, 11.978], [5.643, 7.14, 6.315], [7.098, 10.354, 6.04], [4.578, 2.442, 10.788], [4.122, 8.739, 10.317], [0.276, 7.023, 7.643], [0.162, 10.284, 11.372], [5.013, 6.927, 12.547], [0.194, 3.052, 9.159], [8.124, 0.929, 5.378], [9.266, 7.769, 12.657], [4.176, 9.613, 19.146], [0.672, 1.881, 23.946], [0.673, 7.136, 23.944], [5.925, 3.034, 24.368], [0.73, 10.032, 18.756], [2.495, 4.406, 14.856], [9.426, 8.286, 24.369], [9.424, 9.721, 22.841], [0.784, 0.895, 20.322], [7.509, 7.638, 18.986], [2.418, 8.284, 24.371], [7.672, 7.137, 23.95], [7.672, 0.632, 22.36], [4.172, 0.632, 22.358], [2.423, 4.47, 22.848], [5.923, 8.285, 24.377], [9.423, 5.843, 24.318], [5.924, 1.99, 20.324], [2.304, 3.418, 16.779], [6.619, 1.688, 15.383], [10.414, 0.783, 17.222], [2.325, 8.651, 18.986], [9.39, 8.675, 19.061], [9.418, 4.786, 20.761], [7.676, 3.358, 22.553], [4.173, 5.883, 22.363], [0.676, 5.874, 22.365], [1.219, 3.068, 13.986], [0.674, 3.349, 22.556], [4.172, 7.134, 23.949], [5.92, 0.594, 24.315], [2.422, 9.719, 22.839], [4.597, 7.256, 18.638], [0.673, 8.598, 22.546], [2.425, 5.841, 24.319], [5.924, 4.474, 22.844], [2.491, 7.306, 20.476], [4.151, 0.842, 20.212], [1.306, 5.818, 15.715], [5.922, 9.722, 22.845], [9.426, 4.472, 22.847], [7.75, 6.012, 20.325], [5.993, 4.781, 20.619], [6.586, 1.444, 17.986], [2.32, 3.552, 18.84], [6.132, 9.896, 20.586], [2.421, 3.031, 24.376], [5.81, 7.325, 20.735], [4.173, 3.357, 22.558], [9.408, 7.245, 20.569], [2.346, 4.732, 20.695], [4.079, 5.956, 20.22], [5.657, 3.172, 12.995], [9.422, 0.591, 24.313], [4.174, 8.605, 22.56], [0.672, 0.625, 22.361], [0.772, 2.063, 18.653], [7.836, 4.368, 18.872], [7.672, 5.884, 22.365], [9.4, 10.001, 20.73], [7.664, 0.741, 20.123], [9.423, 3.033, 24.373], [5.921, 5.843, 24.317], [4.692, 0.217, 16.265], [7.673, 1.888, 23.942], [0.657, 6.078, 20.217], [7.672, 8.606, 22.558], [2.421, 0.589, 24.312], [4.172, 1.884, 23.944], [5.936, 3.388, 18.824], [2.322, 10.048, 20.7], [1.671, 0.669, 16.351], [9.445, 8.274, 14.184], [3.793, 5.762, 15.981], [4.219, 2.992, 15.127], [6.113, 3.226, 15.21], [9.409, 3.44, 18.913], [3.321, 1.684, 16.447], [3.156, 1.739, 13.008], [8.972, 9.447, 15.402], [7.296, 9.679, 15.554], [3.915, 1.948, 18.386], [2.492, 2.066, 20.462], [5.723, 8.357, 19.322], [4.251, 4.364, 18.932], [6.297, 0.191, 16.802], [9.226, 2.634, 17.46], [2.359, 5.756, 18.378], [6.125, 3.835, 16.777], [9.574, 0.514, 15.319], [8.673, 0.092, 18.478], [0.321, 4.501, 18.795], [7.706, 3.202, 12.619], [2.502, 6.464, 16.778], [0.532, 7.54, 18.783], [7.573, 3.974, 14.405], [9.202, 2.183, 20.176], [2.571, 8.166, 17.018], [6.289, 9.377, 17.847]]}, "run_times": ["melt and quench of 2 cells with the learned potential PET-MAD, 64 runs (171 atoms): 2,137 to 6,844 s each on 4 vCPUs (AMD EPYC, Intel Xeon).", "r²SCAN relaxation, 128 runs (171 atoms): 112 to 1,856 s each on 16 vCPUs (AMD EPYC, Intel Xeon).", "HSE06 single point, 4 runs (171 atoms): 634 to 1,281 s each on 16 vCPUs (AMD EPYC, Intel Xeon)."]}